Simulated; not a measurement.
{"formula": "SrPd2Al9", "space_group": "P6/mmm", "property": "plasma frequency and Fermi velocity", "method": {"name": "r²SCAN", "program": "The DFT code and BoltzTraP2 26.3.1", "known_error": "In our tests on 28 metals, its plasma frequencies missed the measured ones by 13% in the median and were mostly too high, most of all in the magnets Fe and FeSn, at 1.7 and 2.6 times the measured."}, "notes": ["BoltzTraP2 interpolated the bands from 228 irreducible k-points. The sums over the Fermi surface are at 300 K, without spin–orbit coupling. The plasma frequency is Drude's, unscreened. All electrons are taken to have one mean free path λ, which isn't calculated. Correlations that make electrons heavier are left out."], "values": {"plasma_frequency_eV": 4.11, "rms_fermi_velocity_1e5_m_per_s": 6.3, "resistivity_times_mean_free_path_1e-16_ohm_m2": 19.9, "lowest_plasma_frequency_eV": 3.91, "highest_plasma_frequency_eV": 4.47, "resistivity_times_mean_free_path_along_best_axis_1e-16_ohm_m2": 17.9, "resistivity_times_mean_free_path_along_worst_axis_1e-16_ohm_m2": 21.1}, "structure": {"cell": {"a": 8.119, "c": 4.011}, "sites": [["Sr", "1a", 0, 0, 0], ["Pd", "2c", "1/3", "2/3", 0], ["Al", "3f", 0.5, 0, 0], ["Al", "6m", 0.2076, 0.4152, 0.5]], "relaxed_in": "r²SCAN", "starting_structure": "a calculated one from the Alexandria database"}, "ground_state": {"method": "r²SCAN", "program": "dft", "energy_above_hull_meV_per_atom": 74, "magnetic_order": "none"}, "notes_on_the_results": {"notes": ["The plasma frequency is 3.91 eV in the ab plane and 4.47 along c, with a root mean square of 4.11. On their own k-mesh, these sums have 0.31 states per eV and atom at the Fermi level.", "The resistivity times λ is 21.1 × 10⁻¹⁶ Ω m² in the ab plane and 17.9 along c, with a harmonic mean of 19.9.", "The remaining notes are on the crystal's structure and ground state.", "Another structure of this formula, one from Alexandria in space group I4_1/amd, lies 51 meV per atom below the crystal."]}, "run_times": {"this_property": ["r²SCAN single point with band energies (12 atoms, 250 k-points, bands at 49 k-points): 22 s on 4 vCPUs (Intel Xeon).", "r²SCAN single point with band energies, 4 runs (12 atoms, 250 k-points): from 7 s (bands at 90 k-points) to 19 s (bands at 320 k-points) on 16 vCPUs (Intel Xeon), summing to 55 s.", "BoltzTraP2, band interpolation and Boltzmann transport, 3 runs (12 atoms, 8 bands): from 4 s (49 irreducible k-points) to 5 s (228 irreducible k-points) on 4 vCPUs (AMD EPYC), summing to 14 s.", "Together these used 17 vCPU-minutes."]}}